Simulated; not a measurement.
{"material": "rock-salt MgO with 1 Zn for Mg in 16 formula units, stress-free", "wanted": "its energy against competing phases", "series": ["rock-salt MgO with 1 M for Mg in 16 formula units, stress-free: M changes", "rock-salt MgO with n times 1 Zn for Mg, with its cations in a quasi-random order, stress-free: the share changes", "rock-salt MO with 1 Zn for M in 16 formula units, stress-free: M changes"], "method": "Plane-wave PAW DFT in VASP 6.6.1 (a patched build, r10), at 0 K and without spin, in a neutral periodic cell, Mg₁₅ZnO₁₆. It has a cutoff of 600 eV, mostly the GW potentials, a correction for Pulay stress, and 16 k-points, moved a quarter of a step off Γ. The learned potential PET-MAD searched for distortions from 34 shaken starts, and PBEsol relaxed its lowest minimum. Each functional relaxed the atoms and the lattice itself, and went on downhill wherever a vibration at Γ was unstable, alone or with a strain, whose stiffness was taken from the learned potential. So only distortions with this cell's period were tried. Each other phase has its own search and relaxations, in a cell and on a k-mesh of its own. The wurtzite cell had no test of its vibrations in DFT. HSE06's energies are for the r²SCAN+rVV10 structures, as PBEsol's on a fine k-mesh plus the hybrid's change from it on a coarse one.", "definitions": "A formula unit is that of the undoped host, MgO, with its share of any added or missing atoms. Energies have no zero-point or thermal part, and no surfaces. A cell's framework is the bonds of the cations on Mg's sites, up to 1.3 times each one's mean length. The cell counts as its phase while it keeps most of the ideal framework's bonds, gains few others, and keeps roughly its shape, so it may be tilted, distorted, or rebuilt around a dopant. Coordinations are Hoppe's effective ones. Wurtzite includes its flattened form, in which each atom has five bonds. Other compounds of these elements, which weren't tried, may lie lower.", "known_errors": ["Against measurements, where the first method is judged by marks that were set beforehand.", "Whether (Be,Mg)O films grow as rock salt or as wurtzite, in r²SCAN+rVV10, PBEsol, the LDA and HSE06: it's right in 2, 2, 2 and 2 of 2 (mark 100%). That passes.", "No energy of splitting has a check against measurements.", "In four cases, finer k-meshes moved these energies by up to 1.5 meV per formula unit (6% of that difference), and HSE06's by up to 4 meV (1% of that one).", "A doped cell is one arrangement, and not an average over them. So the arrangement, and the cell's shape, can decide the sign of a change, and of a trend with the share.", "The learned potential slightly favours polar forms. Of the first 135 cells that were searched again from another seed, two ended lower, by 1 and 4 meV per formula unit. "], "a_formula_unit_could_split_into": {"rock-salt MgO": 0.937, "wurtzite ZnO": 0.063}, "the wurtzite phase's energy over the rock-salt one's, in meV per formula unit": {"r²SCAN+rVV10": 144.0, "PBEsol": 119.7, "LDA": 148.3, "HSE06": 89.9, "methods_agree_on_the_sign": "yes"}, "its energy over the compounds into which it could split, in meV per formula unit": {"r²SCAN+rVV10": 8.3, "PBEsol": 11.1, "LDA": 10.5, "HSE06": 14.8, "methods_agree_on_the_sign": "yes"}, "changes": {"from": "rock-salt MgO, stress-free", "the wurtzite phase's energy over the rock-salt one's, in meV per formula unit": {"r²SCAN+rVV10": -11.3, "PBEsol": -13.1, "LDA": -14.0, "HSE06": -12.8, "methods_agree_on_the_sign": "yes"}}, "each_phase_in_r²SCAN+rVV10": {"rock-salt": {"space_group": "Im-3m", "a_b_c_A": [4.192, 4.192, 4.192], "volume_per_formula_unit_A3": 18.41, "mean_bond_A_and_coordination": {"Mg": [2.094, 6.0], "Zn": [2.122, 6.0]}, "framework's_bonds": {"ideal": 96, "lost": 0, "new": 0}, "largest_shift_from_an_ideal_site_A": 0.03, "HSE06_gap_eV": 6.27}, "wurtzite": {"space_group": "Amm2", "a_b_c_A": [3.471, 3.471, 4.18], "volume_per_formula_unit_A3": 21.8, "mean_bond_A_and_coordination": {"Mg": [2.032, 4.9], "Zn": [2.054, 4.9]}, "framework's_bonds": {"ideal": 64, "lost": 0, "new": 16}, "largest_shift_from_an_ideal_site_A": 0.48, "HSE06_gap_eV": 4.9}, "rock-salt MgO": {"space_group": "Fm-3m", "a_b_c_A": [4.187, 4.187, 4.187], "volume_per_formula_unit_A3": 18.35, "mean_bond_A_and_coordination": {"Mg": [2.093, 6.0]}, "framework's_bonds": {"ideal": 48, "lost": 0, "new": 0}, "largest_shift_from_an_ideal_site_A": 0.0, "HSE06_gap_eV": 6.66}, "wurtzite ZnO": {"space_group": "P6_3mc", "a_b_c_A": [3.227, 3.229, 5.207], "volume_per_formula_unit_A3": 23.5, "mean_bond_A_and_coordination": {"Zn": [1.969, 4.0]}, "framework's_bonds": {"ideal": 16, "lost": 0, "new": 0}, "largest_shift_from_an_ideal_site_A": 0.03, "HSE06_gap_eV": 2.57}}, "run_times": ["a search with the learned potential PET-MAD, 4 runs (8 to 32 atoms): 26 to 65 s each on 16 vCPUs (AMD EPYC, Intel Xeon).", "PBEsol relaxation in VASP, 4 runs (32 atoms): 36 to 102 s each on 32 vCPUs (AMD EPYC, Intel Xeon).", "PBEsol forces on displaced atoms in VASP (32 atoms): 369 s on 32 vCPUs (Intel Xeon).", "r²SCAN+rVV10 relaxation in VASP, 2 runs (32 atoms): 465 to 675 s each on 32 vCPUs (Intel Xeon).", "PBEsol permittivity and Born charges by perturbation theory in VASP, 2 runs (32 atoms): 350 to 612 s each on 32 vCPUs (Intel Xeon).", "r²SCAN+rVV10 forces on displaced atoms in VASP, 2 runs (32 atoms): 314 to 494 s each on 32 vCPUs (AMD EPYC).", "r²SCAN+rVV10 forces on a crystal that slides across the grid in VASP (32 atoms): 299 s on 16 vCPUs (AMD EPYC).", "r²SCAN+rVV10 relaxation under constant forces in VASP (32 atoms): 476 s on 32 vCPUs (Intel Xeon).", "r²SCAN+rVV10 levels on a fine mesh in VASP (32 atoms): 203 s on 32 vCPUs (Intel Xeon).", "PBEsol relaxation under constant forces in VASP (32 atoms): 117 s on 32 vCPUs (AMD EPYC).", "PBEsol levels on a fine mesh in VASP, 3 runs (32 atoms): 84 to 117 s each on 32 vCPUs (Intel Xeon).", "LDA relaxation in VASP, 2 runs (32 atoms): 37 to 108 s each on 32 vCPUs (AMD EPYC, Intel Xeon).", "LDA forces on displaced atoms in VASP (32 atoms): 158 s on 32 vCPUs (AMD EPYC).", "LDA permittivity and Born charges by perturbation theory in VASP (32 atoms): 371 s on 32 vCPUs (Intel Xeon).", "LDA relaxation under constant forces in VASP (32 atoms): 69 s on 32 vCPUs (Intel Xeon).", "LDA levels on a fine mesh in VASP (32 atoms): 119 s on 32 vCPUs (AMD EPYC).", "HSE06 single point in VASP, 4 runs (8 to 32 atoms): 93 to 349 s each on 32 vCPUs (AMD EPYC, Intel Xeon).", "dielectric-dependent hybrid single point in VASP (32 atoms): 597 s on 32 vCPUs (Intel Xeon).", "PBEsol relaxation in VASP, 4 runs (8 to 16 atoms): 9 to 29 s each on 16 vCPUs (AMD EPYC, Intel Xeon).", "PBEsol forces on displaced atoms in VASP (16 atoms): 86 s on 16 vCPUs (AMD EPYC).", "r²SCAN+rVV10 relaxation in VASP, 2 runs (8 to 16 atoms): 81 to 439 s each on 16 vCPUs (AMD EPYC, Intel Xeon).", "PBEsol permittivity and Born charges by perturbation theory in VASP (16 atoms): 111 s on 16 vCPUs (Intel Xeon).", "r²SCAN+rVV10 forces on displaced atoms in VASP (16 atoms): 383 s on 16 vCPUs (AMD EPYC).", "LDA relaxation in VASP, 2 runs (8 to 16 atoms): 22 to 36 s each on 16 vCPUs (AMD EPYC, Intel Xeon).", "LDA forces on displaced atoms in VASP (16 atoms): 42 s on 16 vCPUs (AMD EPYC).", "PBEsol levels on a fine mesh in VASP, 2 runs (8 to 16 atoms): 38 to 85 s each on 16 vCPUs (AMD EPYC, Intel Xeon)."]}